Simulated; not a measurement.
{"formula": "Ni14AlSb", "space_group": "P4/mmm", "property": "electric field gradients and quadrupole couplings", "method": {"name": "r²SCAN", "program": "our DFT code", "known_error": "In our tests on 74 crystals, none a known magnet or with a U, 83 quadrupole couplings lay typically 10% from the measured ones, but small ones can be far off, and in four salts with nearly degenerate d orbitals Fe's Mössbauer splittings were mostly 1.6 to 3 times too large."}, "notes": ["The gradients are for atoms at rest. Vzz is the tensor's principal value of largest size. A coupling is the size of eQVzz/h, for the isotope's tabulated quadrupole moment Q (Stone, IAEA, INDC(NDS)-0833, 2021). A site's number counts its element's sites in the structure's order.", "Spin–orbit coupling is left out, which can move the gradients at and beside Sb. In our tests it moved some heavy elements' by next to nothing, and Bi's in Bi₂Se₃ by over half.", "The gradients are those of the magnetic state, whose order, uneven filling of the orbitals or slight distortion can give a site a gradient or an asymmetry that the structure's symmetry forbids. Where it makes a site's atoms differ, the largest is given. An NQR line leaves out the hyperfine field of that order, which would split it.", "The remaining notes are on the crystal's structure and ground state.", "r²SCAN can give a metal moments that are too large, or that the real one lacks, and can choose the wrong order."], "caution": "Some of these results are doubtful; see the notes after them.", "structure": {"cell": {"a": 5.036, "c": 7.056}, "sites": [["Ni", "1a", 0, 0, 0], ["Ni", "1c", 0.5, 0.5, 0], ["Ni", "2e", 0, 0.5, 0.5], ["Ni", "2f", 0, 0.5, 0], ["Ni", "8r", 0.2459, 0.2459, 0.2389], ["Al", "1b", 0, 0, 0.5], ["Sb", "1d", 0.5, 0.5, 0.5]], "relaxed_in": "r²SCAN", "starting_structure": "a calculated one from the Alexandria database"}, "values": {"sites": {"Ni1": {"Vzz_1e21_V_per_m2": 0.41, "asymmetry": 0.0, "isotope": "61Ni", "quadrupole_coupling_size_MHz": 1.62, "highest_NQR_line_MHz": 0.81}, "Ni2": {"Vzz_1e21_V_per_m2": 2.39, "asymmetry": 0.0, "isotope": "61Ni", "quadrupole_coupling_size_MHz": 9.36, "highest_NQR_line_MHz": 4.68}, "Ni3": {"Vzz_1e21_V_per_m2": -3.37, "asymmetry": 0.4, "isotope": "61Ni", "quadrupole_coupling_size_MHz": 13.2, "highest_NQR_line_MHz": 6.78}, "Ni4": {"Vzz_1e21_V_per_m2": 0.97, "asymmetry": 0.45, "isotope": "61Ni", "quadrupole_coupling_size_MHz": 3.81, "highest_NQR_line_MHz": 1.97}, "Ni5": {"Vzz_1e21_V_per_m2": 0.74, "asymmetry": 0.42, "isotope": "61Ni", "quadrupole_coupling_size_MHz": 2.88, "highest_NQR_line_MHz": 1.48}, "Al": {"Vzz_1e21_V_per_m2": -0.31, "asymmetry": 0.0, "isotope": "27Al", "quadrupole_coupling_size_MHz": 1.11, "highest_NQR_line_MHz": 0.334}, "Sb": {"Vzz_1e21_V_per_m2": 2.33, "asymmetry": 0.0, "Vzz_axis": "along c", "isotope": "121Sb", "quadrupole_coupling_size_MHz": 30.6, "highest_NQR_line_MHz": 9.19}}}, "ground_state": {"method": "r²SCAN", "program": "our DFT code", "energy_above_hull_meV_per_atom": 45, "magnetic_order": "ferromagnetic", "kind_of_order_is_decided_in_this_method": false}, "notes_on_the_results": {"notes": ["By Löwdin's projections, Sb's p orbital along the axis of Vzz holds 1.22 electrons, and the two across it 1.20 each on average. These counts move charge from anions to cations, so they compare only between sites with like neighbours, and to about 0.03 electron. In our tests an imbalance of under 0.2 electron followed the gradient poorly.", "The gradient at Ni1, Ni2, Ni3, Ni4 and Ni5 is less sure than the known error says. In our repeats of gradients over 0.3 × 10²¹ V/m² that passed our other checks, our DFT code's and VASP's sizes differed by over a quarter at 17 of 48 sites of Ni and 12 of 44 of Ir, against 4% of all others.", "At Ni1, Ni2, Ni3, Ni4, Ni5 and Al, a coarser mesh of k-points may change the gradient by up to a quarter, or by 0.04 × 10²¹ V/m² where it is small.", "The remaining notes are on the crystal's structure and ground state.", "The magnetic order is undecided, since the lowest states are too close to rank with confidence."]}, "run_times": {"this_property": ["Our DFT code, r²SCAN single point with electric field gradients, 2 runs (16 atoms, spin-polarised): 54 s (490 k-points) and 74 s (972 k-points) on 16 vCPUs (AMD EPYC).", "Our DFT code, r²SCAN single point (16 atoms, 1,176 k-points, spin-polarised): 2.0 min on 16 vCPUs (AMD EPYC).", "Together these used 67 vCPU-minutes."]}}